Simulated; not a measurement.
{"formula": "BaMg2IrGa", "space_group": "P4/mmm", "property": "Bader charges", "method": {"name": "r²SCAN, with Bader's analysis of the density", "program": "our DFT code", "known_error": "In our tests on over 100 crystals, our DFT code's and VASP's mean charges of an element differed by 0.01 e in the median, and by about 0.3 e at most, in perchlorates, where our DFT code's match a calculation with all the electrons."}, "notes": ["A Bader charge is not an oxidation state: in a salt it's usually smaller, and in an alloy it also counts how the atoms share the space.", "Our own script averages the atoms' charges, and gives any maximum of the density on a bond between two like atoms of a non-metal or metalloid to those atoms.", "Electrons between the atoms, as in an electride, count as an atom's unless the density has a maximum there.", "The values leave out spin–orbit coupling."], "caution": "The crystal's structure or ground state is in some doubt; see the notes after the results.", "values": {"mean_charges_e": {"Ba": 1.07, "Mg": 1.32, "Ir": -3.62, "Ga": -0.1}, "mean_basin_volumes_Å3": {"Ba": 30.8, "Mg": 10.0, "Ir": 50.4, "Ga": 24.6}}, "structure": {"cell": {"a": 5.087, "c": 4.859}, "sites": [["Ba", "1a", 0, 0, 0], ["Mg", "2e", 0, 0.5, 0.5], ["Ir", "1d", 0.5, 0.5, 0.5], ["Ga", "1c", 0.5, 0.5, 0]], "relaxed_in": "r²SCAN", "starting_structure": "a calculated one from the Open Quantum Materials Database"}, "ground_state": {"method": "r²SCAN", "program": "our DFT code", "energy_above_hull_meV_per_atom": 0, "magnetic_order": "ferromagnetic", "kind_of_order_is_decided_in_this_method": false}, "notes_on_the_results": {"notes": ["The remaining notes are on the crystal's structure and ground state.", "The magnetic order is undecided, since a rougher run with opposed spins, which are slight within the atomic spheres, ended near or below parallel spins and wasn't followed up. DFT often gives a metal weak moments that the real one lacks, so this one's may not be real."]}, "run_times": {"this_property": ["Our DFT code, r²SCAN single point with Bader charges (5 atoms, 686 k-points, spin-polarised): 43 s on 4 vCPUs (AMD EPYC)."]}}